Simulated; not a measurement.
{"formula": "Li2CdSnS4", "space_group": "Pmn2_1", "property": "self-trapping of a carrier as a small polaron", "of": {"carrier": "electron"}, "method": {"name": "r²SCAN supercell at one k-point, searched from several distortions in PBEsol, with the carrier's self-interaction avoided by taking its energy from an orbital of the distorted, neutral cell and its forces from a run with a twentieth of it, and corrected for the cell's size", "program": "VASP 6.6.1, with our DFT code for the permittivities, and pydefect 0.10.1 for the correction", "known_error": "In 34 cases in oxides and halides, of which only three were free holes, it agreed with measurement on whether a carrier traps itself."}, "notes": ["The supercell has 48 atoms, and its images lie 9.6 Å apart. In that cell, at one mean-value k-point, away from Γ, VASP relaxed one starting distortion with PBEsol, and then with r²SCAN the lowest that stayed localised. In r²SCAN, at that k-point, the undistorted cell's lowest empty orbital is 62% on S, 26% on Sn and 10% on Cd, counting only what lies within spheres about the atoms, which would miss much of it if it is s-like. The electron's level is the energy of the lowest empty orbital of the distorted, neutral cell.", "A starting distortion around a single atom was calculated for Sn, and for no other element.", "The values leave out spin–orbit coupling.", "The remaining notes are on the crystal's structure and ground state.", "The gap in r²SCAN is typically 20 to 30% too narrow, by our tests."], "structure": {"cell": {"a": 8, "b": 6.988, "c": 6.536}, "sites": [["Li", "4b", 0.2482, 0.1684, 0], ["Cd", "2a", 0, 0.3419, 0.5], ["Sn", "2a", 0, 0.6698, 0.9977], ["S", "2a", 0, 0.3424, 0.1089], ["S", "2a", 0, 0.6847, 0.63], ["S", "4b", 0.2408, 0.8375, 0.1257]], "relaxed_in": "r²SCAN", "starting_structure": "a measured one from the Crystallography Open Database"}, "values": {"trapping_energy_eV": 0.0}, "ground_state": {"method": "r²SCAN", "program": "our DFT code", "energy_above_hull_meV_per_atom": 0, "magnetic_order": "none"}, "notes_on_the_results": {"notes": ["A localised electron is only metastable, and costs 0.05 eV more than a free one at the conduction-band bottom. So the trapping energy is given as 0, though that cost is within this method's error. Its level lies 0.73 eV below that edge, and the distortion costs 0.78 eV.", "33% of its orbital is on one Sn, with 58% in all on four S nearby. The Sn's 4 bonds to S, of 2.40 Å, lengthen by between 0.15 and 0.18 Å.", "These energies already include pydefect's correction for the cell's small size, mostly for the ions' polarisation beyond it. It lowers the electron's energy by 0.15 eV and deepens its level by 0.30 eV, but those parts depend on the supercell, and only the totals belong to the crystal. The correction uses a high-frequency permittivity of 4.3 to 4.7 by axis, and a static permittivity of 6.5 to 8.2 by axis."]}, "run_times": {"this_property": ["Our DFT code, r²SCAN single point (16 atoms, 36 k-points): 12 s on 4 vCPUs (Intel Xeon 6975P-C).", "Our DFT code, r²SCAN DFPT Γ-point phonons, permittivity and Born charges with their ground state (16 atoms, 48 k-points, further k-points of its own for the field's response): 93 s on 16 vCPUs (Intel Xeon).", "pydefect, finite-size charge corrections, 2 runs: 2 s each on 4 vCPUs (Intel Xeon)."]}}